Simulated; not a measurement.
{"formula": "In8Te12S3", "space_group": "C2/c", "property": "a calculation that gave no result", "of": {"calculation": "the electrons' response", "settings": {"functional": "hse06"}}, "method": {"name": "the electrons' response in HSE06, for the crystal as relaxed in r²SCAN+rVV10", "program": "dft"}, "notes": ["The remaining notes are on the crystal's structure and ground state.", "The gap in r²SCAN+rVV10 is typically 20 to 30% too narrow, by our tests."], "structure": {"cell": {"a": 14.423, "b": 14.45, "c": 14.266, "beta": 91.04}, "sites": [["In", "8f", 0.099, 0.1409, 0.3449], ["In", "8f", 0.1352, 0.4075, 0.4133], ["In", "8f", 0.1405, 0.3799, 0.1063], ["In", "8f", 0.1703, 0.0995, 0.0945], ["Te", "8f", 0.0007, 0.1009, 0.9883], ["Te", "8f", 0.0043, 0.3427, 0.9742], ["Te", "8f", 0.1008, 0.4885, 0.7489], ["Te", "8f", 0.1493, 0.0163, 0.7478], ["Te", "8f", 0.2263, 0.2489, 0.8471], ["Te", "8f", 0.2433, 0.2474, 0.6034], ["S", "4e", 0, 0.2477, 0.25], ["S", "8f", 0.2402, 0.4987, 0.0172]], "relaxed_in": "r²SCAN+rVV10", "starting_structure": "a calculated one from the Open Quantum Materials Database"}, "ground_state": {"method": "r²SCAN+rVV10", "program": "dft", "energy_above_hull_meV_per_atom": 0, "magnetic_order": "none"}, "notes_on_the_results": {"notes": ["It was stopped before it finished."]}, "run_times": {"this_calculation": ["HSE06 single point (46 atoms, 8 k-points): 1.9 min on 16 vCPUs (AMD EPYC).", "HSE06 DFPT permittivity and Born charges with their ground state, unfinished (46 atoms, 8 k-points): 10 h on 32 vCPUs (AMD EPYC).", "Together these used 321 vCPU-hours."]}}